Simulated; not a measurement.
{"formula": "LaAgP4O12", "space_group": "P2_1/c", "property": "band gap", "method": {"name": "HSE06, without phonons or spin–orbit coupling, but for the values that name the coupling", "program": "dft"}, "notes": ["Coordinates of k are in the reciprocal axes of the conventional cell."], "structure": {"cell": {"a": 7.307, "b": 13.232, "c": 12.416, "beta": 125.55}, "sites": [["Ag", "4e", 0.0675, 0.2241, 0.068], ["La", "4e", 0.4619, 0.2155, 0.9758], ["P", "4e", 0.0074, 0.5977, 0.2554], ["P", "4e", 0.119, 0.6139, 0.7367], ["P", "4e", 0.338, 0.6273, 0.1937], ["P", "4e", 0.4278, 0.0875, 0.696], ["O", "4e", 0.0808, 0.5146, 0.7931], ["O", "4e", 0.0869, 0.1411, 0.8962], ["O", "4e", 0.0964, 0.6202, 0.1671], ["O", "4e", 0.1919, 0.6017, 0.4], ["O", "4e", 0.1934, 0.1639, 0.2937], ["O", "4e", 0.2133, 0.6906, 0.8438], ["O", "4e", 0.3037, 0.579, 0.714], ["O", "4e", 0.3183, 0.7102, 0.1058], ["O", "4e", 0.3454, 0.1582, 0.5828], ["O", "4e", 0.3521, 0.5235, 0.1329], ["O", "4e", 0.3592, 0.1063, 0.7861], ["O", "4e", 0.4811, 0.1324, 0.1618]], "relaxed_in": "r²SCAN", "starting_structure": "a measured one from the Crystallography Open Database"}, "values": {"band_gap_eV": 5.77, "gap_type": "direct", "valence_top_at": "Γ", "conduction_bottom_at": "Γ", "least_direct_gap_eV": 5.77, "band_gap_with_spin_orbit_eV": 5.7}, "ground_state": {"method": "r²SCAN", "program": "dft", "energy_above_hull_meV_per_atom": 0, "band_gap_eV": 4.37, "magnetic_order": "none"}, "notes_on_the_results": {"notes": ["The valence bands are as high at the zone-boundary point k = (0, 0.5, 0), to within 0.01 eV.", "The gap with spin–orbit coupling is HSE06's, less the 0.07 eV that the coupling takes from the gap in r²SCAN on this structure."], "on_the_method": {"known_error": "In our tests on crystals other than halides to which it gave 4 to 6 eV, HSE06 missed 14 measured band gaps by 0.4 eV on average, nearly always too narrow, and 28 edges of absorption by as much, either way."}}, "run_times": {"this_property": ["HSE06 single point with band energies (72 atoms, 6 k-points, bands at 8 k-points): 1.8 min on 32 vCPUs (AMD EPYC).", "r²SCAN+SOC single point with band energies (72 atoms, 12 k-points, with a search for the band edges over many further k-points): 98 s on 16 vCPUs (AMD EPYC).", "Together these used 84 vCPU-minutes.", "Of these, the runs added for a study of the band edges with spin–orbit coupling (methods run: r²SCAN+SOC) used 26 vCPU-minutes.", "A calculation may also rest on runs that weren't added for it."]}}